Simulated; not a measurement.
{"formula": "LaFeTeO6", "space_group": "P-31c", "property": "electronic permittivity and Born charges", "method": {"name": "HSE06 perturbation theory, with the ions held, on the structure from r²SCAN+U (U = 2.5 eV on Fe), in its magnetic order and averaged over that order's domains", "program": "dft", "known_error": "In our tests of HSE06 on 15 magnetic insulators, beside four in which it gave no value or didn't finish, the electronic permittivity was typically 6% from the measured one, and no crystal's mean error was much over 10%, except in two compounds of Eu, whose values were 20 and 51% too high."}, "notes": ["The indices and the reflectance, at normal incidence, hold well below the gap and above the vibrations, and the polarisability is by Clausius and Mossotti's relation. A single permittivity is a mean over directions, and the single index and the reflectance follow from the mean electronic permittivity. The principal indices are listed lowest first, and the birefringence is their spread.", "Tensors have x along a and y in the plane of a and b, and a Born tensor is that of the atom at its site's listed position, with a row for each direction of the field.", "The structure's stability wasn't tested in HSE06.", "The values leave out spin–orbit coupling.", "The remaining notes are on the crystal's structure and ground state.", "In our tests on oxides, the gap in r²SCAN with a U missed measured ones by 0.5 eV on average, and was about as often too wide as too narrow.", "r²SCAN+U can choose the wrong magnetic order, or give one to a crystal that really has none."], "values": {"electronic_permittivity": 3.82, "refractive_index": 1.95, "principal_refractive_indices": [1.87, 1.996, 1.996], "birefringence": 0.127, "reflectance_below_the_gap": 0.104, "electronic_polarisability_Å3_per_formula_unit": 14.2, "electronic_permittivity_tensor": [[3.99, 0, 0], [0, 3.99, 0], [0, 0, 3.5]], "born_charges_e": [{"site": "La", "mean": 4.49, "tensor": [[4.13, -0.08, 0], [0.08, 4.13, 0], [0, 0, 5.2]]}, {"site": "Fe", "mean": 3.45, "tensor": [[3.97, 0, 0], [0, 3.97, 0], [0, 0, 2.39]]}, {"site": "Te", "mean": 5.11, "tensor": [[5.68, 0, 0], [0, 5.68, 0], [0, 0, 3.96]]}, {"site": "O", "mean": -2.17, "tensor": [[-2.38, -0.23, 0.35], [-0.2, -2.21, -0.68], [0.36, -0.74, -1.93]]}]}, "structure": {"cell": {"a": 5.22, "c": 10.386}, "sites": [["La", "2b", 0, 0, 0], ["Fe", "2c", "1/3", "2/3", 0.25], ["Te", "2d", "2/3", "1/3", 0.25], ["O", "12i", 0.0144, 0.379, 0.645]], "relaxed_in": "r²SCAN+U (U = 2.5 eV on Fe)", "starting_structure": "a calculated one from the Materials Project"}, "ground_state": {"method": "r²SCAN+U", "program": "dft", "energy_above_hull_meV_per_atom": 0, "magnetic_order": "antiferromagnetic"}, "run_times": {"this_property": ["HSE06 single point (36 atoms, 8 k-points, spin-polarised): 80 s on 16 vCPUs (Intel Xeon).", "HSE06 DFPT permittivity and Born charges with their ground state (36 atoms, 8 k-points, further k-points of its own for the field's response, spin-polarised): 8.8 min on 32 vCPUs (Intel Xeon).", "Together these used 5.0 vCPU-hours."]}}